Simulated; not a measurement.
{"formula": "GdWO4Cl", "space_group": "C2/m", "property": "relaxed structure and formation energy", "method": {"name": "r²SCAN", "program": "dft", "known_error": "On oxides and halides in our tests, it missed measured formation enthalpies by 0.07 eV per atom and volumes by 1% on average. Its competing phases and elements may have used any of our builds. Put on one zero, their energies agreed within 0.13 meV per atom in nine of ten, but about one magnetic run in fifty ended in another state."}, "notes": ["A learned potential took the relaxation's first steps, and DFT finished it. No distortion of lower symmetry was looked for, except any that an order of spins or orbitals brings, so the crystal may be unstable against one.", "The values with spin–orbit coupling rest on a further run, with no atom moved and the spins started along c. All the others leave it out.", "The hull is built from a list of measured and predicted phases of these elements, in the same method. Most of those were relaxed by a learned potential and then loosely by DFT, which in a few left the potential's cell as it was.", "In our tests the cohesive energies of 22 transition metals missed by 0.4 eV per atom on average, and a compound carries its elements' errors in proportion.", "A label such as O1 counts that element's sites, in the structure's order.", "Our list of phases has no other structure of this formula, so none was compared.", "In a wide-gap oxide of Ti, V, Nb, Ta, Mo or W, the gap in r²SCAN is typically 0 to 15% below the measured edge of absorption, by our tests.", "r²SCAN can choose the wrong magnetic order, or give one to a crystal that really has none."], "caution": "Some of these results are doubtful; see the notes after them.", "structure": {"cell": {"a": 10.356, "b": 7.347, "c": 6.916, "beta": 107.36}, "sites": [["Gd", "4i", 0.2227, 0, 0.1154], ["W", "4i", 0.3632, 0, 0.7338], ["O", "4i", 0.2968, 0, 0.4686], ["O", "4i", 0.4582, 0, 0.1968], ["O", "8j", 0.1987, 0.3114, 0.155], ["Cl", "4i", 0.0106, 0, 0.764]], "relaxed_in": "r²SCAN", "before_relaxation": {"source": "a calculated one from the Materials Project", "space_group": "C2/m", "cell": {"a": 10.456, "b": 7.45, "c": 7.04, "beta": 107.48}, "sites": [["Gd", "4i", 0.2217, 0, 0.1178], ["W", "4i", 0.3627, 0, 0.7326], ["O", "4i", 0.2934, 0, 0.4662], ["O", "4i", 0.4565, 0, 0.1993], ["O", "8j", 0.1988, 0.3098, 0.1548], ["Cl", "4i", 0.012, 0, 0.769]]}}, "values": {"formation_energy_eV_per_atom": -2.809, "energy_above_hull_meV_per_atom": 0, "cohesive_energy_eV_per_atom": 6.33, "band_gap_eV": 3.69, "gap_is_direct": false, "least_direct_gap_eV": 3.93, "density_g_per_cm3": 5.83, "volume_Å3_per_atom": 17.94, "magnetic_order": "antiferromagnetic", "kind_of_order_is_decided_in_this_method": false, "net_moment_μB_per_formula_unit": 0.0, "formation_energy_with_spin_orbit_eV_per_atom": -2.801, "band_gap_with_spin_orbit_eV": 3.66, "dimensions_of_bonding": 3, "is_polar": false, "nearest_neighbours_Å": {"W–O": 1.76, "Gd–O": 2.33, "Gd–Cl": 2.75}, "neighbours": {"Gd": "6 O (4 at 2.33 and 2 at 2.64 Å) and 2 Cl at 2.75 and 2.78 Å [GdO₆Cl₂ triangular dodecahedron]", "W": "4 O (1 at 1.76, 1 at 1.77 and 2 at 1.79 Å) [WO₄ tetrahedron, angles 101 to 112°]", "O1": "1 W at 1.76 Å and 1 Gd at 2.33 Å", "O2": "1 W at 1.77 Å and 1 Gd at 2.33 Å", "O3": "1 W at 1.79 Å and 2 Gd at 2.33 and 2.64 Å", "Cl": "2 Gd at 2.75 and 2.78 Å (106° apart)"}, "shortest_distances_of_other_pairs_Å": {"Gd–W": 3.37, "W–W": 3.92}, "lowest_mixture_of_other_formulas": [{"formula": "Gd2W3O12", "space_group": "C2/c", "share_of_atoms": 0.809, "formation_energy_eV_per_atom": -2.836, "structure_is_from": "the Materials Project"}, {"formula": "GdCl3", "space_group": "P6_3/m", "share_of_atoms": 0.191, "formation_energy_eV_per_atom": -2.603, "structure_is_from": "the Materials Project"}], "energy_above_that_mixture_meV_per_atom": -17}, "notes_on_the_results": {"notes": ["The lowest orders that were compared lie within 1 meV per magnetic atom of each other, so in this method the crystal would order only below about 10 K, if at all, unless other pairs of spins couple more strongly.", "Through its 6 O and 2 Cl, Gd shares edges with 3 Gd and 1 W, and corners with 4 W. Through its 4 O, W shares an edge with 1 Gd, and corners with 4 Gd.", "The formation energy is relative to ferromagnetic hcp Gd, bcc W, O₂ molecules and Cl₂ molecules.", "The relaxed crystal is itself among the listed phases, one from the Materials Project, and the Materials Project or the COD lists a sample in its space group.", "The magnetic order is undecided, since the lowest states are too close to rank with confidence.", "The gap depends on the order: in r²SCAN and on the same k-points, another state, with a net moment of 7.0 μB per formula unit, has a gap that is 0.07 eV narrower.", "The band gap is indirect, from the zone-boundary point k = (0.5, 0.5, 0) to the zone-boundary point k = (0, 0, 0.5). The least direct gap lies at a point near k = (0, 0.21, 0). Here k is in the reciprocal axes of the conventional cell."]}, "run_times": {"relaxation_and_ground_state": ["r²SCAN single point, 7 runs (14 atoms, spin-polarised): from 13 s (42 k-points, light settings) to 20 s (45 k-points, light settings) on 4 vCPUs (AMD EPYC), summing to 1.8 min.", "r²SCAN single point, 12 runs (spin-polarised): from 8 s (28 atoms, 21 k-points, light settings) to 17 s (14 atoms, 180 k-points) on 16 vCPUs (AMD EPYC), summing to 2.1 min.", "r²SCAN relaxation (14 atoms, 45 k-points, spin-polarised, 7 steps): 14 s on 16 vCPUs (AMD EPYC).", "r²SCAN single point with band energies, 3 runs (14 atoms, 180 k-points, spin-polarised): from 15 s (bands at 15 k-points) to 37 s (bands at 106 k-points) on 16 vCPUs (AMD EPYC), summing to 79 s.", "r²SCAN single point with band energies (14 atoms, 24 k-points, bands at 12 k-points, spin-polarised): 26 s on 4 vCPUs (AMD EPYC).", "r²SCAN+SOC single point with band energies (14 atoms, 24 k-points, bands at 12 k-points): 64 s on 16 vCPUs (AMD EPYC).", "Together these used 85 vCPU-minutes."]}}